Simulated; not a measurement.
{"formula": "SrRuO4", "space_group": "I4_1/amd", "property": "magnetic ground state among collinear orders", "method": {"name": "r²SCAN", "program": "dft", "known_error": "On insulators without a U in our tests, it told rightly whether a magnet has a net moment or is an antiferromagnet in 124 of 135, missed measured ordered moments by 0.4 μB on average, and gave an order to 9 of 22 that really have none. Its competing phases and elements may have used one too. Put on one zero, their energies agreed within 0.13 meV per atom in nine of ten, but about one magnetic run in fifty ended in another state."}, "notes": ["The moments are spins alone, and a site's is that within a sphere whose radius is about 0.4 of its atom's shortest bond. That holds only a third to three quarters of a 4d or 5d ion's spin."], "caution": "Some of these results are doubtful; see the notes after them.", "values": {"magnetic_order": "antiferromagnetic", "kind_of_order_is_decided_in_this_method": true, "net_moment_μB_per_formula_unit": 0.0, "site_moments_μB": {"Ru": [0.78, -0.78], "O": [0.17, -0.17]}, "list_of_orders": [{"order": "the ground state's order (spins opposed in all of the Ru–Ru pairs at 4.19 Å, all at 6.36 Å and none at 6.39 Å)", "energy_meV_per_magnetic_atom": -18.9}, {"order": "spins opposed in 3/4 of the Ru–Ru pairs at 4.19 Å, 1/4 at 6.36 Å and half at 6.39 Å", "energy_meV_per_magnetic_atom": -16.7}, {"order": "spins opposed in half of the Ru–Ru pairs at 4.19 Å, half at 6.36 Å and all at 6.39 Å", "energy_meV_per_magnetic_atom": -11.5}, {"order": "spins opposed in half of the Ru–Ru pairs at 4.19 Å, half at 6.36 Å and half at 6.39 Å", "energy_meV_per_magnetic_atom": -10.7}, {"order": "parallel spins", "energy_meV_per_magnetic_atom": 0}]}, "structure": {"origin_choice": 2, "cell": {"a": 7.677, "c": 6.76}, "sites": [["Sr", "4a", 0, 0.75, 0.125], ["Ru", "4b", 0, 0.25, 0.375], ["O", "16h", 0, 0.0707, 0.2106]], "relaxed_in": "r²SCAN", "starting_structure": "a calculated one from the Alexandria database"}, "ground_state": {"method": "r²SCAN", "program": "dft", "energy_above_hull_meV_per_atom": 28}, "notes_on_the_results": {"notes": ["By their coarse meshes of k-points, the list's energies can be several meV off.", "The crystal lies 28 meV per atom above another structure of this formula, one from our own calculations in space group I4_1/a.", "Spins are opposed in all of the Ru–Ru pairs at 4.19 Å. The spins form alternating (110) layers, 2.7 Å apart.", "This is the lowest state found from seven collinear starts. The list's distances and energies, per Ru, are from rougher runs with fewer k-points, on the structure relaxed from parallel spins. With the full k-points, and relaxed only where that promised a gain, this state lies 18.9 meV per Ru below parallel spins. Relaxing this order promised next to no gain, so its structure is the one to which the parallel start relaxed. The list leaves out further states, from −7.1 up.", "Without a U, the gap in r²SCAN of a compound with moments on an open d shell can be several times too narrow.", "The ground state leaves out spin–orbit coupling, which is strong on Ru, and can change or remove the moments, and with them the order and any gap."]}}